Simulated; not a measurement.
{"formula": "Au2NiAl", "space_group": "P4mm", "property": "plasma frequency and Fermi velocity", "method": {"name": "r²SCAN", "program": "The DFT code and BoltzTraP2 26.3.1", "known_error": "In our tests on 28 metals, its plasma frequencies missed the measured ones by 13% in the median and were mostly too high, most of all in the magnets Fe and FeSn, at 1.7 and 2.6 times the measured."}, "notes": ["BoltzTraP2 interpolated the bands from 312 irreducible k-points. The sums over the Fermi surface are at 300 K, without spin–orbit coupling. The plasma frequency is Drude's, unscreened. All electrons are taken to have one mean free path λ, which isn't calculated. Correlations that make electrons heavier are left out."], "values": {"plasma_frequency_eV": 6.53, "rms_fermi_velocity_1e5_m_per_s": 8.4, "resistivity_times_mean_free_path_1e-16_ohm_m2": 9.88, "lowest_plasma_frequency_eV": 6.47, "highest_plasma_frequency_eV": 6.56, "resistivity_times_mean_free_path_along_best_axis_1e-16_ohm_m2": 9.56, "resistivity_times_mean_free_path_along_worst_axis_1e-16_ohm_m2": 10.6}, "structure": {"cell": {"a": 2.993, "c": 6.568}, "sites": [["Au", "1a", 0, 0, 0], ["Au", "1b", 0.5, 0.5, 0.3124], ["Ni", "1a", 0, 0, 0.5641], ["Al", "1b", 0.5, 0.5, 0.7453]], "relaxed_in": "r²SCAN", "starting_structure": "a calculated one from the Alexandria database"}, "ground_state": {"method": "r²SCAN", "program": "dft", "energy_above_hull_meV_per_atom": 62, "magnetic_order": "none"}, "notes_on_the_results": {"notes": ["The plasma frequency is 6.56 eV in the ab plane and 6.47 along c, with a root mean square of 6.53. On their own k-mesh, these sums have 0.34 states per eV and atom at the Fermi level.", "The resistivity times λ is 9.56 × 10⁻¹⁶ Ω m² in the ab plane and 10.6 along c, with a harmonic mean of 9.88."]}, "run_times": {"this_property": ["r²SCAN single point with band energies, 3 runs (4 atoms, 726 k-points): from 9 s (bands at 126 k-points) to 15 s (bands at 320 k-points) on 4 vCPUs (AMD EPYC), summing to 36 s.", "BoltzTraP2, band interpolation and Boltzmann transport, 2 runs (4 atoms, 4 bands): 7 s (126 irreducible k-points) and 7 s (312 irreducible k-points) on 4 vCPUs (AMD EPYC).", "Together these used 3.3 vCPU-minutes."]}}